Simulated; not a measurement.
{"formula": "EuAsO2Cl", "space_group": "P2_1/m", "property": "relaxed structure and formation energy", "method": {"name": "r²SCAN", "program": "dft", "known_error": "On oxides and halides in our tests, it missed measured formation enthalpies by 0.07 eV per atom and volumes by 1% on average. Its competing phases and elements may have used any of our builds. Put on one zero, their energies agreed within 0.13 meV per atom in nine of ten, but about one magnetic run in fifty ended in another state."}, "notes": ["A learned potential took the relaxation's first steps, and DFT finished it. No distortion of lower symmetry was looked for, except any that an order of spins or orbitals brings, so the crystal may be unstable against one.", "The hull is built from a list of measured and predicted phases of these elements, in the same method. Most of those were relaxed by a learned potential and then loosely by DFT, which in a few left the potential's cell as it was.", "A label such as O1 counts that element's sites, in the structure's order.", "Our list of phases has no other structure of this formula, so none was compared.", "r²SCAN can make the volume of a compound of divalent Eu 5% too small.", "r²SCAN can choose the wrong magnetic order, or give one to a crystal that really has none."], "caution": "Some of these results are doubtful; see the notes after them.", "values": {"formation_energy_eV_per_atom": -2.132, "energy_above_hull_meV_per_atom": 104, "cohesive_energy_eV_per_atom": 4.54, "band_gap_eV": 0.53, "gap_is_direct": false, "least_direct_gap_eV": 0.56, "density_g_per_cm3": 4.96, "volume_Å3_per_atom": 19.72, "magnetic_order": "ferromagnetic", "kind_of_order_is_decided_in_this_method": false, "net_moment_μB_per_formula_unit": 7.0, "dimensions_of_bonding": 3, "is_polar": false, "nearest_neighbours_Å": {"As–O": 1.75, "Eu–O": 2.47, "Eu–Cl": 2.88}, "neighbours": {"Eu": "4 O (2 at 2.47, 1 at 2.57 and 1 at 2.74 Å) and 3 Cl (1 at 2.88 and 2 at 2.95 Å)", "As": "4 O (1 at 1.75, 1 at 1.84 and 2 at 2.15 Å, the nearest two 106° apart)", "O1": "3 As (1 at 1.84 and 2 at 2.15 Å) and 1 Eu at 2.74 Å", "O2": "1 As at 1.75 Å and 3 Eu (2 at 2.47 and 1 at 2.57 Å)", "Cl": "3 Eu (1 at 2.88 and 2 at 2.95 Å)"}, "shortest_distances_of_other_pairs_Å": {"Eu–Eu": 3.8}, "lowest_mixture_of_other_formulas": [{"formula": "Eu2As2O7", "space_group": "P1", "share_of_atoms": 0.592, "formation_energy_eV_per_atom": -2.333, "structure_is_by_analogy": true}, {"formula": "Eu6Cl13", "space_group": "C2/c", "share_of_atoms": 0.292, "formation_energy_eV_per_atom": -2.754, "structure_is_by_analogy": true}, {"formula": "As", "share_of_atoms": 0.077}, {"formula": "As2O3", "space_group": "P2_1/c", "share_of_atoms": 0.038, "formation_energy_eV_per_atom": -1.265, "structure_is_from": "the Materials Project"}], "energy_above_that_mixture_meV_per_atom": 104}, "structure": {"cell": {"a": 6.837, "b": 4.14, "c": 7.169, "beta": 103.56}, "sites": [["Eu", "2e", 0.201, 0.25, 0.4241], ["As", "2e", 0.1324, 0.25, 0.9159], ["O", "2e", 0.9476, 0.25, 0.0654], ["O", "2e", 0.9912, 0.25, 0.6775], ["Cl", "2e", 0.5806, 0.25, 0.3151]], "relaxed_in": "r²SCAN", "before_relaxation": {"source": "a calculated one from the Open Quantum Materials Database", "space_group": "P2_1/m", "cell": {"a": 6.6, "b": 4.077, "c": 7.134, "beta": 105.21}, "sites": [["Eu", "2e", 0.1961, 0.25, 0.4267], ["As", "2e", 0.1418, 0.25, 0.9145], ["O", "2e", 0.9504, 0.25, 0.0709], ["O", "2e", 0.9903, 0.25, 0.6677], ["Cl", "2e", 0.572, 0.25, 0.3101]]}}, "notes_on_the_results": {"notes": ["Through its 4 O and 3 Cl, Eu shares edges with 6 Eu and 2 As, and corners with 2 As. Through its 4 O, As shares edges with 2 Eu and 2 As, and corners with 2 Eu and 2 As (As–O–As 148°).", "The formation energy is relative to distorted bcc Eu (antiferromagnetic in r²SCAN), black As (not its usual form), O₂ molecules and Cl₂ molecules.", "The relaxed crystal is itself among the listed phases, one from OQMD.", "The magnetic order is undecided, since the lowest states are too close to rank with confidence.", "The band gap is indirect, from Γ to a point near k = (0.51, 0.36, −0.49). Both edges of the gap belong to the majority spin. The least direct gap within one spin lies at a point near k = (0.51, 0.36, −0.49). r²SCAN puts europium's filled 4f states too high, so the real gap may be much wider than r²SCAN's. Here k is in the reciprocal axes of the conventional cell."]}, "run_times": {"relaxation_and_ground_state": ["The learned potential PET-OMat, first guess at the structure, which DFT may not use (10 atoms): 11 s on 4 vCPUs (AMD EPYC).", "r²SCAN single point, 6 runs (10 atoms, spin-polarised): from 22 s (50 k-points) to 36 s (96 k-points, light settings) on 4 vCPUs (Intel Xeon), summing to 2.9 min.", "r²SCAN single point, 15 runs (spin-polarised): from 7 s (20 atoms, 48 k-points, light settings) to 43 s (20 atoms, 112 k-points) on 16 vCPUs, summing to 4.0 min.", "r²SCAN relaxation (10 atoms, 100 k-points, spin-polarised, 6 steps): 15 s on 16 vCPUs (AMD EPYC).", "r²SCAN single point with band energies, 3 runs (10 atoms, 224 k-points, spin-polarised): from 11 s (bands at 30 k-points) to 42 s (bands at 195 k-points) on 16 vCPUs, summing to 66 s.", "Together these used 98 vCPU-minutes."]}}